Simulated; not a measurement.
{"formula": "Zn3P2S8", "space_group": "P-4n2", "property": "Seebeck coefficient against doping and temperature", "of": {"carriers": "holes"}, "method": {"name": "Boltzmann equation at a constant relaxation time, on r²SCAN's bands with spin–orbit coupling", "program": "The DFT code and BoltzTraP2 26.3.1", "known_error": "In our only tests with gaps over 1 eV in r²SCAN, on three oxides and TiCoSb, whose gaps reach 2.2 eV, it fell short of all 14 measured coefficients, typically by a third. Our checks add no k-points between the lines that a note describes, so a value can occasionally be off by several times what they show, above all where many bands cross near an edge, as in a supercell."}, "notes": ["Each mass is that of one parabolic band with as many holes and the same conductivity or Seebeck coefficient.", "The values without an axis are for grains of all orientations side by side.", "While one sign of carrier conducts, the coefficient depends on how the relaxation time changes with energy, and not on its length. The second set of values has scattering in proportion to the density of states, which in doped crystals missed measurements by more, nearly always falling short, and sometimes had the wrong sign.", "The highest power factor is sought among the dopings of 10¹⁷ to 10²¹ per cm³ that give the coefficient the carriers' own sign, and leave the Fermi level within 0.5 eV of the gap.", "Doping only moves the Fermi level in the static crystal's bands, which is crude at 10²¹ per cm³. Phonon drag and polarons are left out, and whether the crystal can be so doped or so heated isn't calculated.", "The remaining notes are on the crystal's structure and ground state.", "The gap in r²SCAN is typically 20 to 30% too narrow, by our tests."], "structure": {"cell": {"a": 7.833, "c": 9.096}, "sites": [["Zn", "2a", 0, 0, 0], ["Zn", "4h", 0, 0.5, 0.0154], ["P", "4f", 0.2423, 0.2577, 0.25], ["S", "8i", 0.0235, 0.7485, 0.8622], ["S", "8i", 0.0312, 0.237, 0.3749]], "relaxed_in": "r²SCAN", "starting_structure": "a measured one from the Crystallography Open Database"}, "values": {"net_doping_per_cm3": [1e+18, 1e+19, 1e+20, 1e+21], "seebeck_coefficient_microvolt_per_K": {"300 K": [518, 322, 150, 61], "600 K": [646, 449, 260, 113], "900 K": [722, 524, 330, 155]}, "seebeck_coefficient_with_scattering_by_density_of_states_microvolt_per_K": {"300 K": [452, 256, 80, -34], "600 K": [557, 359, 168, 11], "900 K": [630, 432, 237, 62]}, "seebeck_coefficient_by_axis_microvolt_per_K": {"a": {"300 K": [515, 319, 148, 64], "600 K": [648, 451, 263, 122], "900 K": [731, 533, 338, 168]}, "c": {"300 K": [521, 326, 153, 58], "600 K": [644, 447, 257, 102], "900 K": [712, 514, 319, 140]}}, "conductivity_over_relaxation_time_1e18_per_ohm_m_s": {"300 K": [0.021, 0.21, 1.9, 9.9], "600 K": [0.013, 0.13, 1.2, 7.5], "900 K": [0.0081, 0.08, 0.77, 5.8]}, "conductivity_over_relaxation_time_by_axis_1e18_per_ohm_m_s": {"a": {"300 K": [0.017, 0.17, 1.5, 7.7], "600 K": [0.01, 0.1, 0.94, 6.0], "900 K": [0.0066, 0.065, 0.63, 4.9]}, "c": {"300 K": [0.03, 0.29, 2.7, 14], "600 K": [0.018, 0.18, 1.7, 10], "900 K": [0.011, 0.11, 1.1, 7.7]}}, "fermi_level_below_the_valence_band_top_eV": {"300 K": [-0.09, -0.03, 0.05, 0.17], "600 K": [-0.26, -0.14, -0.02, 0.13], "900 K": [-0.47, -0.29, -0.11, 0.09]}, "conductivity_mass_in_electron_masses": {"300 K": [1.3, 1.3, 1.5, 2.8], "600 K": [2.2, 2.2, 2.4, 3.8], "900 K": [3.5, 3.5, 3.7, 4.8]}, "seebeck_mass_in_electron_masses": {"300 K": [1.2, 1.2, 1.3, 2.1], "600 K": [1.6, 1.6, 1.7, 2.1], "900 K": [2.0, 2.0, 2.0, 2.1]}, "highest_power_factor_over_relaxation_time_1e10_W_per_m_K2_s": {"300 K": 4.4, "600 K": 11, "900 K": 14}, "doping_at_that_power_factor_per_cm3": {"300 K": 3e+20, "600 K": 4e+20, "900 K": 7e+20}, "seebeck_coefficient_at_that_power_factor_microvolt_per_K": {"300 K": 103, "600 K": 158, "900 K": 176}, "gap_of_these_bands_eV": 2.72}, "ground_state": {"method": "r²SCAN", "program": "dft", "energy_above_hull_meV_per_atom": 0, "magnetic_order": "none"}, "notes_on_the_results": {"notes": ["The bands have a gap of 2.72 eV, against a gap of 2.72 eV without spin–orbit coupling.", "Within 0.3 eV of their top, the valence bands have maxima at Γ (one valley), at Γ (one valley, 0.10 eV lower), at a point near k = (0.5, 0.31, 0) (one valley, 0.22 eV lower) and at R (2 valleys, 0.26 eV lower). Here k is in the reciprocal axes of the conventional cell. Valleys with a barrier of under 15 meV between them count as one. Where two bands cross, the interpolation can make the crossing look like a valley.", "The sums count the calculated bands' states within 1.2 eV of the band edges, with BoltzTraP2's limit on the Fermi function's argument (fd._FD_XMAX) set to 60. For the second set, our script finds the mean squared velocity at each energy in bins of 0.005 meV, on up to eight randomly shifted k-meshes.", "BoltzTraP2 interpolated the bands from 216 k-points that symmetry leaves distinct, and misses further points near the edges by about 2 meV. The crystal's lattice planes lie up to 9.1 Å apart, so each k-point near a band edge was put on a line of 16 across the zone, at right angles to those planes. As a check, the sums were repeated with lines of half as many, and with a Fourier series that is smoother from one line to the next, each time with other random shifts. That changes the given tables of Seebeck coefficients and conductivities by 3% or less, with a coefficient's size taken as at least 86 μV/K and at most 500."]}, "run_times": {"this_property": ["r²SCAN+SOC single point with band energies, 2 runs (26 atoms, 3×3×3 k-mesh): 37 s (bands at 15 k-points) and 71 s (bands at 50 k-points) on 16 vCPUs (AMD EPYC).", "r²SCAN+SOC single point with band energies (26 atoms, 3×3×3 k-mesh, bands at 181 k-points): 8.7 min on 16 vCPUs (Intel Xeon).", "BoltzTraP2, band interpolation and Boltzmann transport, 3 runs (26 atoms, 40 bands): from 18 s to 32 s (both of those: 216 irreducible k-points) on 4 vCPUs (AMD EPYC), summing to 82 s.", "BoltzTraP2, band interpolation and search for valleys (26 atoms, 40 bands, 41 irreducible k-points): 3 s on 4 vCPUs (AMD EPYC).", "Together these used 2.9 vCPU-hours."]}}